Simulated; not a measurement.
{"formula": "Nb3Rh2Pt", "space_group": "P4/mmm", "property": "orbital make-up of the electronic states", "method": {"name": "r²SCAN, with Löwdin's projections of the states", "program": "our DFT code", "known_error": "In our tests on 61 crystals, our DFT code and VASP agreed within 0.05 eV on a centre and 1 point on a share nine times in ten, but another choice of orbitals often changes a share by 10 to 60% of itself, and typically moves a centre by 0.1 eV, or by 0.3 for an early metal's d and 0.7 for a metal's p."}, "notes": ["Our DFT code projects the states on free atoms' orbitals, made orthogonal by Löwdin's method, and our own script averages over energy, so counts and shares are approximate.", "A shell's centre is the mean energy of the middle 80% of its filled states, over all its element's atoms, and its marks are the means around their 10% and 90% points. Its count includes its share of the bonds, so a formally empty shell has one too.", "Energies are from the Fermi level, and states are counted down to −12 eV, or −17 for Nb 4d. A shell may have gaps between its marks, so its centre is a mean and needn't be a level. Weight in a distant band can pull a mark far out, and the centre too.", "Densities of states are of both spins, and are converged to about 5%, except beside narrow peaks and in dips. Those at the Fermi level are averaged over about 0.1 eV, so beside a steep edge they take in its tail.", "The rest of the states lies in shells that aren't named, such as most elements' outer s, or in no orbital, as between the atoms. Most metals' empty p shells aren't projected on, so their neighbours' counts and shares take in part of that weight.", "These states are calculated without spin–orbit coupling, which would split Pt 5d."], "values": {"filled_shells": {"Nb 4d": {"electrons_per_atom": 4.2, "centre_eV": -2.47, "lower_mark_eV": -5.1, "upper_mark_eV": -0.4}, "Rh 4d": {"electrons_per_atom": 8.2, "centre_eV": -3.0, "lower_mark_eV": -4.7, "upper_mark_eV": -1.1}, "Pt 5d": {"electrons_per_atom": 8.8, "centre_eV": -4.11, "lower_mark_eV": -5.7, "upper_mark_eV": -2.0}}, "states_at_the_fermi_level_per_eV_per_atom": 0.79, "mean_states_per_eV_per_atom_in_ranges_from_the_fermi_level": {"−1.5 to 0 eV": 0.99, "−0.3 to 0 eV": 0.78, "0 to 0.3 eV": 0.75, "0 to 1.5 eV": 0.71}, "shares_at_the_fermi_level_percent": {"Nb 4d": 65, "Rh 4d": 17, "Pt 5d": 6, "the rest": 12}, "states_at_the_fermi_level_per_eV_per_atom_of_its_element": {"Nb 4d": 1.03, "Rh 4d": 0.4, "Pt 5d": 0.28}}, "structure": {"cell": {"a": 2.83, "c": 11.84}, "sites": [["Nb", "1a", 0, 0, 0], ["Nb", "2g", 0, 0, 0.3268], ["Rh", "2h", 0.5, 0.5, 0.1643], ["Pt", "1d", 0.5, 0.5, 0.5]], "relaxed_in": "r²SCAN", "starting_structure": "a calculated one from the Alexandria database"}, "ground_state": {"method": "r²SCAN", "program": "our DFT code", "energy_above_hull_meV_per_atom": 20, "magnetic_order": "none"}, "notes_on_the_results": {"notes": ["Within 1.5 eV of the Fermi level the density of states, per eV and atom and averaged over about 0.1 eV, is highest (1.23) at −0.80 eV. Within 1.5 eV of the Fermi level it is lowest (0.58) at +0.95 eV."]}, "run_times": {"this_property": ["Our DFT code, r²SCAN single point with density of states (6 atoms, 507 k-points, 3,174-point k-mesh for the density of states): 35 s on 4 vCPUs (AMD EPYC)."]}}